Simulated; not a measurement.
{"formula": "La2Ni2Ga", "space_group": "Cmmm", "property": "Bader charges", "method": {"name": "r²SCAN, with Bader's analysis of the density", "program": "our DFT code", "known_error": "In our tests on over 100 crystals, our DFT code's and VASP's mean charges of an element differed by 0.01 e in the median, and by about 0.3 e at most, in perchlorates, where our DFT code's match a calculation with all the electrons."}, "notes": ["A Bader charge is not an oxidation state: in a salt it's usually smaller, and in an alloy it also counts how the atoms share the space.", "Our own script averages the atoms' charges, and gives any maximum of the density on a bond between two like atoms of a non-metal or metalloid to those atoms.", "Electrons between the atoms, as in an electride, count as an atom's unless the density has a maximum there."], "caution": "The crystal's structure or ground state is in some doubt; see the notes after the results.", "structure": {"cell": {"a": 3.951, "b": 13.929, "c": 3.907}, "sites": [["La", "4i", 0, 0.1292, 0], ["Ni", "4j", 0, 0.3032, 0.5], ["Ga", "2c", 0.5, 0, 0.5]], "relaxed_in": "r²SCAN", "starting_structure": "a calculated one from the Alexandria database"}, "values": {"mean_charges_e": {"La": 1.28, "Ni": -0.83, "Ga": -0.89}, "mean_basin_volumes_Å3": {"La": 22.6, "Ni": 18.1, "Ga": 26.2}}, "ground_state": {"method": "r²SCAN", "program": "our DFT code", "energy_above_hull_meV_per_atom": 41, "magnetic_order": "none"}, "notes_on_the_results": {"notes": ["The remaining notes are on the crystal's structure and ground state.", "Another structure of this formula, one from Alexandria in space group C2/c, lies 29 meV per atom below the crystal."]}, "run_times": {"this_property": ["Our DFT code, r²SCAN single point with Bader charges (5 atoms, 880 k-points): 20 s on 4 vCPUs (AMD EPYC)."]}}